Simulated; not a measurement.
{"formula": "CaYIn2", "space_group": "Fm-3m", "property": "relaxed structure and formation energy", "method": {"name": "r²SCAN", "program": "dft", "known_error": "On alloys and other crystals with few anions or none in our tests, it missed measured formation enthalpies by 0.05 eV per atom and volumes by 1.5% on average. Its competing phases and elements may have used any of our builds. Put on one zero, their energies agreed within 0.13 meV per atom in nine of ten, but about one magnetic run in fifty ended in another state."}, "notes": ["A learned potential took the relaxation's first steps, and DFT finished it. No distortion of lower symmetry was looked for, except any that an order of spins or orbitals brings, so the crystal may be unstable against one.", "The hull is built from a list of measured and predicted phases of these elements, in the same method. Most of those were relaxed by a learned potential and then loosely by DFT, which in a few left the potential's cell as it was.", "In our tests the cohesive energies of 22 transition metals missed by 0.4 eV per atom on average, and a compound carries its elements' errors in proportion.", "The states at the Fermi level are averaged over about 0.1 eV.", "The formation energy is relative to fcc Ca, hcp Y (ferromagnetic in r²SCAN, unlike the real metal; the moments lower that metal by about 40 meV per Y atom) and tetragonal In."], "values": {"formation_energy_eV_per_atom": -0.576, "energy_above_hull_meV_per_atom": 28, "cohesive_energy_eV_per_atom": 3.33, "band_gap_eV": 0.0, "states_at_fermi_level_per_eV_per_atom": 0.48, "unenhanced_sommerfeld_coefficient_mJ_per_K2_per_mol_of_atoms": 1.14, "density_g_per_cm3": 5.46, "volume_Å3_per_atom": 27.29, "magnetic_order": "none", "dimensions_of_bonding": 3, "is_polar": false, "nearest_neighbours_Å": {"Ca–In": 3.28, "Y–In": 3.28}, "neighbours": {"Ca": "8 In at 3.28 Å and 6 Y at 3.79 Å", "Y": "8 In at 3.28 Å and 6 Ca at 3.79 Å", "In": "4 Y at 3.28 Å and 4 Ca at 3.28 Å"}, "shortest_distances_of_other_pairs_Å": {"In–In": 3.79}, "lowest_mixture_of_other_formulas": [{"formula": "CaIn", "space_group": "I4/mmm", "share_of_atoms": 0.5, "formation_energy_eV_per_atom": -0.586, "structure_is_from": "the Materials Project"}, {"formula": "YIn", "space_group": "Cmcm", "share_of_atoms": 0.5, "formation_energy_eV_per_atom": -0.621, "structure_is_by_analogy": true}], "energy_above_that_mixture_meV_per_atom": 28}, "structure": {"cell": {"a": 7.586}, "sites": [["Ca", "4a", 0, 0, 0], ["Y", "4b", 0.5, 0.5, 0.5], ["In", "8c", 0.25, 0.25, 0.25]], "relaxed_in": "r²SCAN", "before_relaxation": {"source": "a calculated one from the Alexandria database", "space_group": "Fm-3m", "cell": {"a": 7.614}, "sites": [["Ca", "4a", 0, 0, 0], ["Y", "4b", 0.5, 0.5, 0.5], ["In", "8c", 0.25, 0.25, 0.25]]}}, "notes_on_the_results": {"notes": ["Another structure of this formula, one from Alexandria in space group P4/mmm, lies 19 meV per atom below the crystal. That structure has a formation energy of −0.594 eV per atom and 27.5 Å³ per atom, and is listed with 4 atoms in its primitive cell. On its own mesh of k-points, that structure's gap is zero in r²SCAN.", "The YIn in the mixture lies 17 meV per atom below a measured form, which is in space group Pm-3m (COD 1539397).", "The relaxed crystal is itself among the listed phases, one built by analogy with a form of CaCeIn₂.", "No lower state came from starting with parallel or opposed spins."]}, "run_times": {"relaxation_and_ground_state": ["The learned potential PET-MAD, first guess at the structure, which DFT may not use (4 atoms): 20 s on 4 vCPUs (AMD EPYC).", "r²SCAN single point, 8 runs: from 4 s (4 atoms, 8×8×8 k-mesh, light settings) to 10 s (8 atoms, 216 k-points, spin-polarised, light settings) on 4 vCPUs (AMD EPYC), summing to 51 s.", "r²SCAN relaxation, 2 runs (4 atoms, 4 steps): 5 s (7×7×7 k-mesh) and 14 s (2,000 k-points) on 4 vCPUs (AMD EPYC).", "r²SCAN single point with band energies (4 atoms, 432 k-points, bands at 72 k-points): 5 s on 4 vCPUs (AMD EPYC).", "Together these used 6.3 vCPU-minutes."]}}